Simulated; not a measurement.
{"formula": "KAgSO4", "space_group": "P31c", "property": "band gap", "method": {"name": "HSE06, without phonons or spin–orbit coupling, but for the values that name the coupling", "program": "dft", "known_error": "In our tests on crystals other than halides to which it gave 4 to 6 eV, HSE06 missed 14 measured band gaps by 0.4 eV on average, nearly always too narrow, and 28 edges of absorption by as much, either way."}, "structure": {"cell": {"a": 5.429, "c": 8.871}, "sites": [["K", "2a", 0, 0, 0], ["Ag", "2b", "1/3", "2/3", 0.2355], ["S", "2b", "1/3", "2/3", 0.7977], ["O", "2b", "1/3", "2/3", 0.9639], ["O", "6c", 0.115, 0.3812, 0.7414]], "relaxed_in": "r²SCAN", "starting_structure": "a calculated one, made by putting other elements into a structure from the Materials Project or the Crystallography Open Database and relaxing it with the learned potential PET-OMat"}, "values": {"band_gap_eV": 4.41, "gap_type": "indirect", "valence_top_at": "M", "conduction_bottom_at": "Γ", "least_direct_gap_eV": 4.91, "least_direct_gap_at": "Γ", "band_gap_with_spin_orbit_eV": 4.37}, "ground_state": {"method": "r²SCAN", "program": "dft", "energy_above_hull_meV_per_atom": 29, "band_gap_eV": 3.1, "magnetic_order": "none"}, "notes_on_the_results": {"notes": ["The gap with spin–orbit coupling is HSE06's, less the 0.04 eV that the coupling takes from the gap in r²SCAN on this structure."]}, "run_times": {"this_property": ["HSE06 single point (14 atoms, 24 k-points): 21 s on 16 vCPUs (Intel Xeon).", "r²SCAN+SOC single point with band energies (14 atoms, 48 k-points, with a search for the band edges over many further k-points): 17 s on 16 vCPUs (AMD EPYC).", "Together these used 10 vCPU-minutes.", "Of these, the runs added for a study of the band edges with spin–orbit coupling (methods run: r²SCAN+SOC) used 4.5 vCPU-minutes.", "A calculation may also rest on runs that weren't added for it."]}}